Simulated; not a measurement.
{"formula": "Nb2RuSi2", "space_group": "P4/mbm", "property": "electric field gradients and quadrupole couplings", "method": {"name": "r²SCAN", "program": "dft", "known_error": "In our tests on 74 crystals, 83 quadrupole couplings of various elements lay typically 10% from the measured ones, and within 25% four times in five, though small ones can be far off."}, "notes": ["The gradients are for atoms at rest. Vzz is the tensor's principal value of largest size. A coupling is the size of eQVzz/h, for the isotope's tabulated quadrupole moment Q (Stone, IAEA, INDC(NDS)-0833, 2021)."], "caution": "Some of these results are doubtful; see the notes after them.", "structure": {"cell": {"a": 6.09, "c": 4.079}, "sites": [["Nb", "4g", 0.1598, 0.6598, 0], ["Ru", "2b", 0, 0, 0.5], ["Si", "4h", 0.3611, 0.8611, 0.5]], "relaxed_in": "r²SCAN", "starting_structure": "a calculated one from the Alexandria database"}, "values": {"sites": {"Nb": {"Vzz_1e21_V_per_m2": -5.59, "asymmetry": 0.67, "Vzz_axis": "at right angles to c (towards a neighbouring Nb)", "isotope": "93Nb", "quadrupole_coupling_size_MHz": 43.3, "highest_NQR_line_MHz": 6.94}, "Ru": {"Vzz_1e21_V_per_m2": -0.65, "asymmetry": 0.0, "isotope": "101Ru", "quadrupole_coupling_size_MHz": 7.26, "highest_NQR_line_MHz": 2.18}, "Si": {"Vzz_1e21_V_per_m2": 2.72, "asymmetry": 0.67}}}, "ground_state": {"method": "r²SCAN", "program": "dft", "energy_above_hull_meV_per_atom": 56, "magnetic_order": "none"}, "notes_on_the_results": {"notes": ["By Löwdin's projections, Nb's d orbitals hold 4.33 electrons, and dxy + dx²−y² − (dxz + dyz)/2 − dz² is −0.16, with z along the axis of Vzz. These counts move charge from anions to cations, so they compare only between sites with like neighbours, and to about 0.03 electron. A positive imbalance makes Vzz more positive, but uneven p orbitals, which aren't counted, often outweigh it.", "At Ru and Si, a coarser mesh of k-points may change the gradient by up to a quarter, or by 0.04 × 10²¹ V/m² where it is small."]}, "run_times": {"this_property": ["r²SCAN single point with electric field gradients (10 atoms, 2,560 k-points): 13 s on 16 vCPUs (AMD EPYC).", "r²SCAN single point with electric field gradients (10 atoms, 1,296 k-points): 22 s on 4 vCPUs (AMD EPYC).", "r²SCAN single point (10 atoms, 588 k-points): 17 s on 4 vCPUs (AMD EPYC).", "Together these used 6.1 vCPU-minutes."]}}